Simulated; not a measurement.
{"formula": "C6H10N8O12Sr", "space_group": "C2/c", "property": "one free layer's structure and bands, and the energy to peel it off the crystal", "method": {"name": "r²SCAN+rVV10, with HSE06 for the gap that is marked so", "program": "dft", "known_error": "In our tests its exfoliation energies lay within the wide scatter of measurements for three crystals and 35% under the one measurement for a fourth, the gaps of 11 monolayers were on average a fifth narrower than tunnelling spectra give on a substrate (which itself narrows them), and the ionisation energies of three dichalcogenides were within 0.15 eV of the usual values on a substrate, so that with the narrow gaps their affinities came out 0.4 to 0.6 eV too large, while wide-gap BN's ionisation energy was 1.5 eV too small. Those tests were all without HSE06."}, "notes": ["Energies are for each Å² that the layer has in the crystal.", "The layers touch through hydrogen atoms and may be held by hydrogen bonds, which hold none of the crystals in our tests.", "Here k is in the reciprocal vectors of the layer's cell.", "The layer's values leave out spin–orbit coupling.", "The shortest contact between the crystal's layers is N–H.", "The layer was relaxed with about 14 Å of vacuum between its images, keeping its symmetry, and wasn't tested for distortions or unstable vibrations. Its cell is converged to about 0.3% by its stress, with any steps made between relaxations in fixed cells.", "The space group and the ground state are the bulk crystal's, as are the sizes of the errors in the later notes, though their warnings about the method hold for the layer too.", "The remaining notes are on the crystal's structure and ground state.", "The gap in r²SCAN+rVV10 is typically 20 to 30% too narrow, by our tests."], "caution": "Some of these results are doubtful; see the notes after them.", "values": {"exfoliation_energy_meV_per_Å2": 46.9, "exfoliation_energy_meV_per_atom": 65, "exfoliation_energy_without_relaxing_the_layer_meV_per_Å2": 61.6, "layer_band_gap_eV": 2.75, "layer_gap_is_direct": null, "layer_least_direct_gap_eV": 2.76, "layer_least_direct_gap_at": "Γ", "layer_band_gap_hse06_eV": 3.55, "layer_ionisation_energy_eV": 8.21, "layer_electron_affinity_eV": 5.47, "layer_magnetic_order": "none", "layer_thickness_between_outermost_nuclei_Å": 9.9, "layer_strain_when_freed_percent": {"least": -9.3, "greatest": 0.6}, "layer_spacing_in_the_crystal_Å": 6.98, "shortest_contact_between_layers_Å": 1.86}, "structure": {"free_layer": {"layer_group_in_its_standard_setting": "c211", "cell": {"a": 5.567, "b": 8.882, "gamma": 108.27}, "columns": ["element", "x", "y", "height_Å"], "atoms": [["Sr", 0.2483, 0.0, 0.0], ["C", 0.2258, 0.297, -2.782], ["C", 0.2649, 0.5091, -1.851], ["C", 0.2206, 0.3924, -0.853], ["C", 0.8283, 0.6076, 0.853], ["C", 0.7558, 0.4909, 1.851], ["C", 0.9288, 0.703, 2.782], ["O", 0.178, 0.2115, -4.951], ["O", 0.2577, 0.0572, -3.444], ["O", 0.313, 0.7583, -2.634], ["O", 0.6303, 0.062, -1.659], ["O", 0.8931, 0.8471, -1.618], ["O", 0.3286, 0.7225, -0.489], ["O", 0.6061, 0.2775, 0.489], ["O", 0.046, 0.1529, 1.618], ["O", 0.5683, 0.938, 1.659], ["O", 0.5546, 0.2417, 2.634], ["O", 0.2005, 0.9428, 3.444], ["O", 0.9665, 0.7885, 4.951], ["N", 0.2193, 0.1825, -3.811], ["N", 0.2644, 0.4471, -3.079], ["N", 0.305, 0.6723, -1.668], ["N", 0.1961, 0.2538, -1.466], ["N", 0.9423, 0.7462, 1.466], ["N", 0.6326, 0.3277, 1.668], ["N", 0.8174, 0.5529, 3.079], ["N", 0.0368, 0.8175, 3.811], ["H", 0.9718, 0.8443, -2.476], ["H", 0.5333, 0.0682, -2.462], ["H", 0.78, 0.9106, -1.766], ["H", 0.7635, 0.1619, -1.557], ["H", 0.8, 0.5982, -0.214], ["H", 0.2018, 0.4018, 0.214], ["H", 0.6017, 0.8381, 1.557], ["H", 0.8695, 0.0894, 1.766], ["H", 0.465, 0.9318, 2.462], ["H", 0.1275, 0.1557, 2.476]], "relaxed_in": "r²SCAN+rVV10"}, "bulk_crystal": {"cell": {"a": 16.761, "b": 6.14, "c": 14.972, "beta": 111.25}, "sites": [["Sr", "4e", 0, 0.1648, 0.25], ["C", "8f", 0.2034, 0.0231, 0.4473], ["C", "8f", 0.2034, 0.4345, 0.105], ["C", "8f", 0.22, 0.0356, 0.8166], ["O", "8f", 0.0385, 0.1692, 0.6635], ["O", "8f", 0.0652, 0.3303, 0.0297], ["O", "8f", 0.0805, 0.4773, 0.8387], ["O", "8f", 0.0868, 0.1356, 0.4791], ["O", "8f", 0.1174, 0.3382, 0.1856], ["O", "8f", 0.2033, 0.0544, 0.5985], ["N", "8f", 0.1234, 0.3647, 0.1058], ["N", "8f", 0.1602, 0.0225, 0.3518], ["N", "8f", 0.1619, 0.074, 0.5121], ["N", "8f", 0.2142, 0.4709, 0.0216], ["H", "8f", -0.0067, 0.2799, 0.6506], ["H", "8f", 0.047, 0.1507, 0.6033], ["H", "8f", 0.1038, 0.4096, 0.795], ["H", "8f", 0.1277, 0.4786, 0.9016], ["H", "8f", 0.207, 0.0558, 0.7412]], "relaxed_in": "r²SCAN+rVV10", "starting_structure": "a measured one from the Crystallography Open Database"}}, "ground_state": {"method": "r²SCAN+rVV10", "program": "dft", "energy_above_hull_meV_per_atom": 471, "magnetic_order": "none"}, "notes_on_the_results": {"notes": ["The layer changes its shape when it's freed, with atoms moving by up to 1.0 Å.", "The layer's gap comes out indirect, with its valence top at Γ and its conduction bottom at k = (0.5, 0), but by under 0.1 eV, too little for the method to settle.", "In HSE06, by the DFT code, at the same positions and without spin–orbit coupling, the layer's gap is 3.55 eV, direct or nearly so. The crystal's gap in HSE06 is 2.98 eV."]}, "run_times": {"this_property": ["r²SCAN+rVV10 single point, 12 runs: from 13 s (37 atoms, 16 k-points, cell with vacuum) to 23 s (74 atoms, 32 k-points) on 16 vCPUs, summing to 3.7 min.", "r²SCAN+rVV10 relaxation in a fixed cell, 10 runs: from 25 s (37 atoms, 16 k-points, cell with vacuum, 7 steps) to 64 s (74 atoms, 32 k-points, 13 steps) on 16 vCPUs (AMD EPYC), summing to 6.8 min.", "r²SCAN+rVV10 single point with band energies, 2 runs (37 atoms, 16 k-points, cell with vacuum): 33 s (bands at 30 k-points) and 34 s (bands at 32 k-points) on 16 vCPUs (AMD EPYC).", "HSE06 single point with band energies, 2 runs: 30 s (37 atoms, 5 k-points, bands at 3 k-points, cell with vacuum) and 39 s (74 atoms, 25 k-points, bands at 1 k-point) on 32 vCPUs (AMD EPYC).", "Together these used 3.7 vCPU-hours."]}}